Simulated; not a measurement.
{"formula": "CoIn2NpO8", "space_group": "C2/m", "property": "Bader charges", "method": {"name": "r²SCAN+U (U = 2.3 eV on Co and 1 eV on Np), with Bader's analysis of the density", "program": "our DFT code", "known_error": "In our tests on over 100 crystals, our DFT code's and VASP's mean charges of an element differed by 0.01 e in the median, and by about 0.3 e at most, in perchlorates, where our DFT code's match a calculation with all the electrons."}, "notes": ["Sites are numbered by element in the order of the structure's list, and are given only where an element's atoms differ by 0.05 e or more.", "A Bader charge is not an oxidation state: in a salt it's usually smaller, and in an alloy it also counts how the atoms share the space.", "Our own script averages the atoms' charges, and gives any maximum of the density on a bond between two like atoms of a non-metal or metalloid to those atoms.", "The values leave out spin–orbit coupling.", "The remaining notes are on the crystal's structure and ground state.", "In our tests on oxides, the gap in r²SCAN with a U missed measured ones by 0.5 eV on average, and was about as often too wide as too narrow.", "With spin–orbit coupling a gap in r²SCAN+U is usually too narrow, so it needn't be nearer the real one than the gap without.", "r²SCAN+U can choose the wrong magnetic order, or give one to a crystal that really has none."], "caution": "The crystal's structure or ground state is in some doubt; see the notes after the results.", "values": {"mean_charges_e": {"Co": 1.59, "In": 2.02, "Np": 2.99, "O": -1.08}, "charges_of_unlike_sites_e": {"O1": -1.17, "O2": -1.1, "O3": -1.09, "O4": -0.95}, "mean_basin_volumes_Å3": {"Co": 9.0, "In": 11.8, "Np": 13.2, "O": 13.3}}, "structure": {"cell": {"a": 7.079, "b": 6.611, "c": 6.539, "beta": 95.6}, "sites": [["Co", "2a", 0, 0, 0], ["In", "4i", 0.4703, 0, 0.2326], ["Np", "2c", 0, 0, 0.5], ["O", "4g", 0, 0.2846, 0], ["O", "4h", 0, 0.305, 0.5], ["O", "4i", 0.1683, 0, 0.2409], ["O", "4i", 0.1986, 0, 0.711]], "relaxed_in": "r²SCAN+U (U = 2.3 eV on Co and 1 eV on Np)", "starting_structure": "a calculated one from the Alexandria database"}, "ground_state": {"method": "r²SCAN+U", "program": "our DFT code", "energy_above_hull_meV_per_atom": 120, "magnetic_order": "antiferromagnetic", "kind_of_order_is_decided_in_this_method": false}, "notes_on_the_results": {"notes": ["The remaining notes are on the crystal's structure and ground state.", "The magnetic order is undecided, since the lowest states are too close to rank with confidence.", "The gap depends on the order: in r²SCAN+U and on the same k-points, another state, with a net moment of 2.0 μB per formula unit, has a gap that is 0.12 eV narrower."]}, "run_times": {"this_property": ["Our DFT code, r²SCAN+U single point with Bader charges (24 atoms, 128 k-points, spin-polarised): 77 s on 16 vCPUs (Intel Xeon)."]}}